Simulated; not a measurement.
{"material": "β-In₀.₂₅Ga₁.₇₅O₃/β-AlGaO₃ on β-Ga₂O₃(−201)", "family": "junctions of β-Ga₂O₃'s alloys", "design": {"substrate": "beta-Ga2O3", "face": "-201", "first": "beta-In0.25Ga1.75O3", "second": "beta-AlGaO3"}, "junction": "β-In₀.₂₅Ga₁.₇₅O₃/β-AlGaO₃ on β-Ga₂O₃(−201)", "structure": "β-gallia", "substrate": "β-Ga₂O₃", "face": "(−201)", "method": {"program": "dft", "version": "0.2.0 for most permittivities and relaxations of superlattices", "settings": "PAW at 520 eV. Each layer is relaxed in r²SCAN as a strained bulk crystal. Its band edges are those of a dielectric-dependent hybrid, which is PBE0 with its share of exact exchange set once to the inverse of the layer's electronic permittivity in r²SCAN. r²SCAN adds the shifts from a finer k-mesh and from spin–orbit coupling. The potentials at the atoms of an r²SCAN superlattice line up the two layers, whose middles are held while the interfaces relax, and the barriers are the mean of its two interfaces'."}, "check_against_measurements": {"summary": "The barrier for electrons was compared with 10 measured junctions of β-(Al,Ga)₂O₃ on β-Ga₂O₃ (Bhuiyan et al., 2020, 2021 and 2023; Wakabayashi et al., 2018), each a valence offset from photoemission plus measured gaps, with up to 52% Al, which was rounded to eighths. Its mean error was 0.07 eV in a value and 0.12 eV in a change between two junctions, but nine of the ten come from one laboratory and are uncertain by 0.15 to 0.2 eV, and four are on (100), which isn't offered here since its calculated value depends by up to 0.2 eV on where the alloy's cell is cut. The barrier for holes, on which the type of alignment rests, failed its check, and the face's effect, alloys with In or more Al, other substrates and the gaps are unchecked.", "properties": {"barrier for electrons": {"bar": "met", "least_change_taken_as_resolved": "0.2 eV"}}, "failed": {"barrier for holes": "an error in a change of 0.133 eV, against a bar of 0.06 and 0.125 for predicting no change"}}, "warnings": "An alloy is one small ordered cell, the interfaces are undoped, and the atoms don't vibrate. Whether a layer could be grown, or would relax its strain, separate or take another structure, is untested.", "definitions": "The barrier for electrons is the second layer's conduction edge less the first's, and that for holes is the first's valence edge less the second's. Of the four methods, the last is the result, and the only one that the check against measurements speaks of. The substrate only sets the lattice in the plane. Strain is positive under tension, against a lattice that in an alloy is interpolated linearly between calculated ones.", "barriers_from_the_first_layer_into_the_second_eV": {"r²SCAN": {"electrons": 0.794, "holes": 0.058}, "HSE06": {"electrons": 0.754, "holes": 0.075}, "dielectric-dependent hybrid": {"electrons": 0.885, "holes": 0.297}, "that hybrid with spin–orbit coupling": {"electrons": 0.885, "holes": 0.298}}, "calculated_alignment": "straddling (type I)", "layers": [{"material": "β-In₀.₂₅Ga₁.₇₅O₃", "is_an_ordered_model_of_an_alloy": true, "strains_along_the_cell_vectors_in_the_plane_percent": [-1.73, -1.52], "principal_strains_in_the_plane_percent": [-1.73, -1.52], "strain_along_the_growth_percent": 1.47, "mean_bonds_A": {"In–O": 2.131, "Ga–O": 1.998, "Ga–O in tetrahedra": 1.841}, "electronic_permittivity_r2scan": 3.8, "share_of_exact_exchange": 0.263, "orbitals_of_the_edges_r2scan": {"valence": {"O 2p": 0.982, "Ga 4p": 0.005, "Ga 3d": 0.007}, "conduction": {"O 2s": 0.312, "O 2p": 0.015, "In 5s": 0.106, "Ga 4s": 0.551, "Ga 4p": 0.015}}, "gap_eV": {"r²SCAN": 2.869, "HSE06": 4.012, "dielectric-dependent hybrid": 4.871, "that hybrid with spin–orbit coupling": 4.871}, "structure_before_relaxing_A": {"symbols": ["O", "O", "O", "O", "O", "O", "O", "O", "O", "O", "O", "O", "In", "Ga", "Ga", "Ga", "Ga", "Ga", "Ga", "Ga"], "cell": [[14.736743, 0.0, 0.0], [0.0, 3.039, 0.0], [3.49554, 0.0, 4.776452]], "positions": [[3.307989, 0.0, 1.03649], [10.67636, 1.5195, 1.03649], [13.0742, 0.0, 1.050819], [5.705828, 1.5195, 1.050819], [8.235743, 0.0, 1.26576], [15.604115, 1.5195, 1.26576], [9.99654, 0.0, 3.510692], [2.628169, 1.5195, 3.510692], [5.158084, 0.0, 3.725632], [12.526455, 1.5195, 3.725632], [14.924294, 0.0, 3.739962], [7.555923, 1.5195, 3.739962], [5.031466, 0.0, 0.028659], [12.399838, 1.5195, 0.028659], [13.200817, 0.0, 4.747793], [5.832445, 1.5195, 4.747793], [14.756219, 0.0, 1.838934], [7.387848, 1.5195, 1.838934], [3.476064, 0.0, 2.937518], [10.844436, 1.5195, 2.937518]]}, "structure_after_relaxing_A": {"symbols": ["O", "O", "O", "O", "O", "O", "O", "O", "O", "O", "O", "O", "In", "Ga", "Ga", "Ga", "Ga", "Ga", "Ga", "Ga"], "cell": [[14.736743, 0.0, 0.0], [0.0, 3.039, 0.0], [3.434852, 0.0, 4.799467]], "positions": [[3.158872, 0.0, 1.077768], [10.693523, 1.5195, 0.992275], [13.031119, 0.0, 1.060572], [5.746108, 1.5195, 1.242337], [8.277822, -0.0, 1.256624], [15.507452, 1.5195, 1.295759], [10.113248, -0.0, 3.423525], [2.555837, 1.5195, 3.535228], [5.003913, 0.0, 3.806864], [12.551411, 1.5195, 3.733213], [14.893311, -0.0, 3.752613], [7.410018, 1.5195, 3.72015], [5.070134, -0.0, 0.001222], [12.417858, 1.5195, -0.011127], [13.17319, 0.0, 4.773015], [5.647355, 1.5195, 4.807818], [14.676385, 0.0, 1.891449], [7.440433, 1.5195, 1.869412], [3.389092, -0.0, 2.931362], [10.958874, 1.5195, 2.834595]]}}, {"material": "β-AlGaO₃", "is_an_ordered_model_of_an_alloy": true, "strains_along_the_cell_vectors_in_the_plane_percent": [1.9, 2.19], "principal_strains_in_the_plane_percent": [1.9, 2.19], "strain_along_the_growth_percent": -1.43, "mean_bonds_A": {"Al–O": 1.955, "Ga–O in tetrahedra": 1.854}, "electronic_permittivity_r2scan": 3.38, "share_of_exact_exchange": 0.296, "orbitals_of_the_edges_r2scan": {"valence": {"O 2p": 0.984, "Ga 3d": 0.009}, "conduction": {"O 2s": 0.307, "O 2p": 0.055, "Al 3s": 0.213, "Ga 4s": 0.422}}, "gap_eV": {"r²SCAN": 3.721, "HSE06": 4.841, "dielectric-dependent hybrid": 6.053, "that hybrid with spin–orbit coupling": 6.054}, "structure_before_relaxing_A": {"symbols": ["O", "O", "O", "O", "O", "O", "O", "O", "O", "O", "O", "O", "Al", "Al", "Al", "Al", "Ga", "Ga", "Ga", "Ga"], "cell": [[14.736743, 0.0, 0.0], [0.0, 3.039, 0.0], [3.330335, 0.0, 4.558076]], "positions": [[3.272139, 0.0, 0.989102], [10.640511, 1.5195, 0.989102], [13.037854, 0.0, 1.002777], [5.669483, 1.5195, 1.002777], [8.191964, 0.0, 1.20789], [15.560335, 1.5195, 1.20789], [9.875115, 0.0, 3.350186], [2.506743, 1.5195, 3.350186], [5.029224, 0.0, 3.555299], [12.397596, 1.5195, 3.555299], [14.794939, 0.0, 3.568973], [7.426567, 1.5195, 3.568973], [5.030475, 0.0, 0.027348], [12.398847, 1.5195, 0.027348], [13.036604, 0.0, 4.530727], [5.668232, 1.5195, 4.530727], [14.692616, 0.0, 1.754859], [7.324244, 1.5195, 1.754859], [3.374463, 0.0, 2.803217], [10.742835, 1.5195, 2.803217]]}, "structure_after_relaxing_A": {"symbols": ["O", "O", "O", "O", "O", "O", "O", "O", "O", "O", "O", "O", "Al", "Al", "Al", "Al", "Ga", "Ga", "Ga", "Ga"], "cell": [[14.736743, 0.0, 0.0], [0.0, 3.039, 0.0], [3.449676, 0.0, 4.547527]], "positions": [[3.325463, -0.0, 0.968839], [10.693835, 1.5195, 0.968839], [13.058429, -0.0, 0.946653], [5.690057, 1.5195, 0.946653], [8.270512, -0.0, 1.162664], [15.638884, 1.5195, 1.162664], [9.915907, -0.0, 3.384862], [2.547535, 1.5195, 3.384862], [5.12799, -0.0, 3.600874], [12.496362, 1.5195, 3.600874], [14.860956, -0.0, 3.578687], [7.492584, 1.5195, 3.578687], [5.008453, -0.0, 0.016292], [12.376825, 1.5195, 0.016292], [13.177966, -0.0, 4.531235], [5.809594, 1.5195, 4.531235], [14.737211, -0.0, 1.708095], [7.368839, 1.5195, 1.708095], [3.449208, -0.0, 2.839431], [10.81758, 1.5195, 2.839431]]}}], "superlattice": {"thicknesses_A": {"β-AlGaO₃": 13.6, "β-In₀.₂₅Ga₁.₇₅O₃": 14.4}, "atoms_held": [1, 4, 7, 10, 13, 16, 19, 22, 25, 28, 31, 34, 37, 40, 43, 46, 49, 52, 55, 58, 61, 64, 67, 70, 73, 76, 79, 82, 85, 88, 91, 94, 97, 100, 103, 106, 109, 112, 115, 118], "structure_before_relaxing_A": {"symbols": ["O", "O", "O", "O", "O", "O", "O", "O", "O", "O", "O", "O", "O", "O", "O", "O", "O", "O", "O", "O", "O", "O", "O", "O", "O", "O", "O", "O", "O", "O", "O", "O", "O", "O", "O", "O", "Al", "Al", "Al", "Al", "Al", "Al", "Al", "Al", "Al", "Al", "Al", "Al", "Ga", "Ga", "Ga", "Ga", "Ga", "Ga", "Ga", "Ga", "Ga", "Ga", "Ga", "Ga", "O", "O", "O", "O", "O", "O", "O", "O", "O", "O", "O", "O", "O", "O", "O", "O", "O", "O", "O", "O", "O", "O", "O", "O", "O", "O", "O", "O", "O", "O", "O", "O", "O", "O", "O", "O", "In", "In", "In", "Ga", "Ga", "Ga", "Ga", "Ga", "Ga", "Ga", "Ga", "Ga", "Ga", "Ga", "Ga", "Ga", "Ga", "Ga", "Ga", "Ga", "Ga", "Ga", "Ga", "Ga"], "cell": [[14.736743, 0.0, 0.0], [0.0, 3.039, 0.0], [5.916841, 0.0, 28.040982]], "positions": [[3.325463, 0.0, 0.968839], [6.775139, 0.0, 5.516366], [10.224815, 0.0, 10.063893], [10.693835, 1.5195, 0.968839], [14.143511, 1.5195, 5.516366], [2.856444, 1.5195, 10.063893], [13.058429, 0.0, 0.946653], [1.771362, 0.0, 5.49418], [5.221038, 0.0, 10.041707], [5.690057, 1.5195, 0.946653], [9.139733, 1.5195, 5.49418], [12.589409, 1.5195, 10.041707], [8.270512, 0.0, 1.162664], [11.720188, 0.0, 5.710191], [15.169864, 0.0, 10.257718], [0.902141, 1.5195, 1.162664], [4.351817, 1.5195, 5.710191], [7.801493, 1.5195, 10.257718], [9.915907, 0.0, 3.384862], [13.365583, 0.0, 7.932389], [16.815259, 0.0, 12.479916], [2.547535, 1.5195, 3.384862], [5.997211, 1.5195, 7.932389], [9.446887, 1.5195, 12.479916], [5.12799, 0.0, 3.600874], [8.577666, 0.0, 8.148401], [12.027342, 0.0, 12.695928], [12.496362, 1.5195, 3.600874], [15.946038, 1.5195, 8.148401], [4.658971, 1.5195, 12.695928], [14.860956, 0.0, 3.578687], [3.573889, 0.0, 8.126214], [7.023565, 0.0, 12.673741], [7.492584, 1.5195, 3.578687], [10.94226, 1.5195, 8.126214], [14.391936, 1.5195, 12.673741], [5.008453, 0.0, 0.016292], [8.458129, 0.0, 4.563819], [11.907805, 0.0, 9.111346], [12.376825, 1.5195, 0.016292], [1.089758, 1.5195, 4.563819], [4.539434, 1.5195, 9.111346], [13.177966, 0.0, 4.531235], [16.627642, 0.0, 9.078762], [5.340575, 0.0, 13.626289], [5.809594, 1.5195, 4.531235], [9.25927, 1.5195, 9.078762], [12.708946, 1.5195, 13.626289], [14.737211, 0.0, 1.708095], [3.450144, 0.0, 6.255622], [6.89982, 0.0, 10.803149], [7.368839, 1.5195, 1.708095], [10.818515, 1.5195, 6.255622], [14.268191, 1.5195, 10.803149], [3.449208, 0.0, 2.839431], [6.898884, 0.0, 7.386958], [10.34856, 0.0, 11.934485], [10.81758, 1.5195, 2.839431], [14.267256, 1.5195, 7.386958], [2.980189, 1.5195, 11.934485], [13.5079, 0.0, 14.720349], [16.942752, 0.0, 19.519816], [5.640861, 0.0, 24.319283], [6.305808, 1.5195, 14.634856], [9.74066, 1.5195, 19.434323], [13.175512, 1.5195, 24.23379], [8.643404, 0.0, 14.703153], [12.078256, 0.0, 19.50262], [15.513108, 0.0, 24.302087], [16.095136, 1.5195, 14.884918], [4.793245, 1.5195, 19.684385], [8.228097, 1.5195, 24.483852], [3.890107, 0.0, 14.899205], [7.324959, 0.0, 19.698672], [10.759811, 0.0, 24.498139], [11.119737, 1.5195, 14.93834], [14.554589, 1.5195, 19.737807], [17.989441, 1.5195, 24.537274], [5.725533, 0.0, 17.066106], [9.160385, 0.0, 21.865573], [12.595237, 0.0, 26.66504], [12.904865, 1.5195, 17.177809], [16.339717, 1.5195, 21.977276], [19.774569, 1.5195, 26.776743], [15.352941, 0.0, 17.449445], [18.787793, 0.0, 22.248912], [7.485902, 0.0, 27.048379], [8.163696, 1.5195, 17.375794], [11.598548, 1.5195, 22.175261], [15.0334, 1.5195, 26.974728], [10.505596, 0.0, 17.395194], [13.940448, 0.0, 22.194661], [17.3753, 0.0, 26.994128], [17.759046, 1.5195, 17.362731], [6.457155, 1.5195, 22.162198], [9.892007, 1.5195, 26.961665], [15.419162, 0.0, 13.643803], [4.117271, 0.0, 18.44327], [7.552123, 0.0, 23.242737], [8.030143, 1.5195, 13.631454], [11.464995, 1.5195, 18.430921], [14.899847, 1.5195, 23.230388], [8.785475, 0.0, 18.415596], [12.220327, 0.0, 23.215063], [15.655179, 0.0, 28.01453], [15.996383, 1.5195, 18.450399], [19.431235, 1.5195, 23.249866], [2.212503, 1.5195, 0.008351], [10.28867, 0.0, 15.53403], [13.723522, 0.0, 20.333497], [17.158374, 0.0, 25.132964], [17.789461, 1.5195, 15.511993], [6.48757, 1.5195, 20.31146], [9.922422, 1.5195, 25.110927], [13.73812, 0.0, 16.573943], [17.172972, 0.0, 21.37341], [5.871081, 0.0, 26.172877], [6.571159, 1.5195, 16.477176], [10.006011, 1.5195, 21.276643], [13.440863, 1.5195, 26.07611]]}, "structure_after_relaxing_A": {"symbols": ["O", "O", "O", "O", "O", "O", "O", "O", "O", "O", "O", "O", "O", "O", "O", "O", "O", "O", "O", "O", "O", "O", "O", "O", "O", "O", "O", "O", "O", "O", "O", "O", "O", "O", "O", "O", "Al", "Al", "Al", "Al", "Al", "Al", "Al", "Al", "Al", "Al", "Al", "Al", "Ga", "Ga", "Ga", "Ga", "Ga", "Ga", "Ga", "Ga", "Ga", "Ga", "Ga", "Ga", "O", "O", "O", "O", "O", "O", "O", "O", "O", "O", "O", "O", "O", "O", "O", "O", "O", "O", "O", "O", "O", "O", "O", "O", "O", "O", "O", "O", "O", "O", "O", "O", "O", "O", "O", "O", "In", "In", "In", "Ga", "Ga", "Ga", "Ga", "Ga", "Ga", "Ga", "Ga", "Ga", "Ga", "Ga", "Ga", "Ga", "Ga", "Ga", "Ga", "Ga", "Ga", "Ga", "Ga", "Ga"], "cell": [[14.736743, 0.0, 0.0], [0.0, 3.039, 0.0], [5.916841, 0.0, 28.040982]], "positions": [[3.364882, 0.0, 0.925421], [6.775139, 0.0, 5.516366], [10.220384, 0.0, 10.05367], [10.718908, 1.5195, 0.938841], [14.143511, 1.5195, 5.516366], [2.870794, 1.5195, 10.023054], [13.046651, 0.0, 0.894796], [1.771362, 0.0, 5.49418], [5.209114, 0.0, 10.055416], [5.704599, 1.5195, 0.885395], [9.139733, 1.5195, 5.49418], [12.565689, 1.5195, 10.034006], [8.226254, 0.0, 1.160408], [11.720188, 0.0, 5.710191], [15.172422, 0.0, 10.286981], [0.854217, 1.5195, 1.172939], [4.351817, 1.5195, 5.710191], [7.794566, 1.5195, 10.259317], [9.91327, 0.0, 3.370529], [13.365583, 0.0, 7.932389], [17.034759, 0.0, 12.40222], [2.548881, 1.5195, 3.369822], [5.997211, 1.5195, 7.932389], [9.476161, 1.5195, 12.458264], [5.121687, 0.0, 3.588088], [8.577666, 0.0, 8.148401], [11.952051, 0.0, 12.785877], [12.489384, 1.5195, 3.593611], [15.946038, 1.5195, 8.148401], [4.754256, 1.5195, 12.742753], [14.851683, 0.0, 3.579107], [3.573889, 0.0, 8.126214], [7.030119, 0.0, 12.686061], [7.485999, 1.5195, 3.578482], [10.94226, 1.5195, 8.126214], [14.218872, 1.5195, 12.650337], [5.040641, 0.0, -0.053785], [8.458129, 0.0, 4.563819], [11.895417, 0.0, 9.093946], [12.383261, 1.5195, -0.050026], [1.089758, 1.5195, 4.563819], [4.538414, 1.5195, 9.085292], [13.174694, 0.0, 4.521705], [16.627642, 0.0, 9.078762], [5.384593, 0.0, 13.693168], [5.802317, 1.5195, 4.520007], [9.25927, 1.5195, 9.078762], [12.581014, 1.5195, 13.730784], [14.698868, 0.0, 1.700953], [3.450144, 0.0, 6.255622], [6.895777, 0.0, 10.820464], [7.343026, 1.5195, 1.705714], [10.818515, 1.5195, 6.255622], [14.236515, 1.5195, 10.786686], [3.444594, 0.0, 2.798882], [6.898884, 0.0, 7.386958], [10.352012, 0.0, 11.918262], [10.814735, 1.5195, 2.809661], [14.267256, 1.5195, 7.386958], [3.161088, 1.5195, 11.861594], [13.476016, 0.0, 14.756319], [16.942752, 0.0, 19.519816], [5.643376, 0.0, 24.329742], [6.295613, 1.5195, 14.672871], [9.74066, 1.5195, 19.434323], [13.159024, 1.5195, 24.281021], [8.666475, 0.0, 14.746742], [12.078256, 0.0, 19.50262], [15.527998, 0.0, 24.282817], [16.118769, 1.5195, 14.899662], [4.793245, 1.5195, 19.684385], [8.258371, 1.5195, 24.491006], [3.958462, 0.0, 14.911773], [7.324959, 0.0, 19.698672], [10.757747, 0.0, 24.47785], [11.167598, 1.5195, 14.932664], [14.554589, 1.5195, 19.737807], [17.996692, 1.5195, 24.537323], [5.739532, 0.0, 17.094225], [9.160385, 0.0, 21.865573], [12.391437, 0.0, 26.753993], [12.907062, 1.5195, 17.19165], [16.339717, 1.5195, 21.977276], [19.728363, 1.5195, 26.792431], [15.361604, 0.0, 17.456216], [18.787793, 0.0, 22.248912], [7.52994, 0.0, 26.976006], [8.178943, 1.5195, 17.384208], [11.598548, 1.5195, 22.175261], [14.938535, 1.5195, 26.943089], [10.517841, 0.0, 17.395945], [13.940448, 0.0, 22.194661], [17.366116, 0.0, 26.985384], [17.769103, 1.5195, 17.355459], [6.457155, 1.5195, 22.162198], [10.043142, 1.5195, 26.988235], [15.381745, 0.0, 13.692104], [4.117271, 0.0, 18.44327], [7.560334, 0.0, 23.260416], [8.025878, 1.5195, 13.699662], [11.464995, 1.5195, 18.430921], [14.897719, 1.5195, 23.25277], [8.789986, 0.0, 18.42661], [12.220327, 0.0, 23.215063], [15.621844, 0.0, 27.956226], [16.004832, 1.5195, 18.459521], [19.431235, 1.5195, 23.249866], [2.327299, 1.5195, -0.099294], [10.330297, 0.0, 15.541157], [13.723522, 0.0, 20.333497], [17.161766, 0.0, 25.118667], [17.82757, 1.5195, 15.503411], [6.48757, 1.5195, 20.31146], [9.954375, 1.5195, 25.128491], [13.742423, 0.0, 16.605754], [17.172972, 0.0, 21.37341], [5.848864, 0.0, 26.191357], [6.578396, 1.5195, 16.512589], [10.006011, 1.5195, 21.276643], [13.269607, 1.5195, 26.156649]]}}, "run_times": ["r²SCAN relaxation of a strained layer in the DFT code, 2 runs (20 atoms): 27 to 43 s each on 16 vCPUs (AMD EPYC).", "r²SCAN bands and permittivity of a strained layer in the DFT code, 2 runs (20 atoms): 119 to 186 s each on 16 vCPUs (AMD EPYC).", "r²SCAN, HSE06, dielectric-dependent hybrid and spin–orbit levels of a strained layer in the DFT code, 2 runs (20 atoms): 31 to 80 s each on 16 vCPUs (AMD EPYC).", "r²SCAN relaxation of the superlattice (120 atoms): 280 s on 16 vCPUs (AMD EPYC)."]}